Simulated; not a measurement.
{"formula": "FePd5", "space_group": "Cmmm", "property": "surface energy and work function", "of": {"face": "(0 1 0)", "termination": "2 Pd, with FePd at 1.87 Å beneath it as cut"}, "method": {"name": "r²SCAN on a slab", "program": "dft", "known_error": "In our r²SCAN tests on four faces of Fe and Ni, work functions were 0.25 to 1.0 eV too low, and Fe's mean surface energy matched measurement; other magnets' are untested."}, "notes": ["The slab was started in the crystal's magnetic order, and no other was tried at the face.", "The surface stress is rough: in our test on one face of a metal, it went from 0.8 to 1.9 N/m with the mesh and the thickness.", "The moments are sizes, for each element's outermost atoms, however deep those lie. Each is within a sphere whose radius is about 0.4 of its atom's shortest bond, so a change in that bond at the face changes the value by that alone.", "The cut breaks 52.6 Pd–Pd (2.78 to 2.81 Å) bonds per nm², for the two new faces together.", "The slab is bare and stoichiometric. A learned potential (PET-OMat) chose its cut and starting positions, from which r²SCAN relaxed it. A reconstruction may have been missed, and no other thickness was tried.", "The remaining notes are on the crystal's structure and ground state.", "r²SCAN can give a metal moments that are too large, or that the real one lacks, and can choose the wrong order."], "structure": {"cell": {"a": 3.876, "b": 11.509, "c": 3.921}, "sites": [["Fe", "2a", 0, 0, 0], ["Pd", "2c", 0.5, 0, 0.5], ["Pd", "4i", 0, 0.3386, 0], ["Pd", "4j", 0, 0.1636, 0.5]], "relaxed_in": "r²SCAN", "starting_structure": "a calculated one from the Alexandria database", "slab": {"atoms": 12, "thickness_A": 11.5, "surface_cell": {"a": 3.88, "b": 3.92, "gamma": 90.0}}}, "values": {"surface_energy_J_per_m2": 1.64, "work_function_eV": 4.8, "tensile_surface_stress_averaged_over_directions_N_per_m": 1.7, "outer_atoms_move_out_from_slab_middle_A": {"Pd": -0.03}, "moment_within_spheres_of_topmost_atoms_μB": {"Pd": 0.33, "Fe": 3.59}, "their_moment_within_spheres_in_the_crystal_μB": {"Pd": 0.37, "Fe": 3.59}}, "ground_state": {"method": "r²SCAN", "program": "dft", "energy_above_hull_meV_per_atom": 0, "magnetic_order": "ferromagnetic"}, "run_times": {"this_property": ["The learned potential PET-OMat, first guess at the structure, which DFT may not use (6 atoms): 7 s on 4 vCPUs (Intel Xeon).", "The learned potential PET-OMat, screening and relaxations of candidate slabs, 4 runs (at most 96 atoms): from 17 s (1 face) to 96 s (13 faces) on 16 vCPUs, summing to 3.2 min.", "r²SCAN relaxation in a fixed cell (12 atoms, 100 k-points, spin-polarised, cell with vacuum, 4 steps): 28 s on 16 vCPUs (Intel Xeon).", "r²SCAN single point, 6 runs (spin-polarised): from 34 s (12 atoms, 196 k-points, cell with vacuum) to 95 s (36 atoms, 63 k-points, cell with vacuum) on 16 vCPUs (AMD EPYC), summing to 5.8 min.", "r²SCAN single point, 2 runs (6 atoms, spin-polarised): 60 s (3,332 k-points) and 73 s (2,352 k-points) on 4 vCPUs (Intel Xeon 6975P-C).", "r²SCAN relaxation in a fixed cell, 3 runs (spin-polarised, cell with vacuum, 4 steps): from 61 s (18 atoms, 60 k-points) to 1.8 min (36 atoms, 30 k-points) on 16 vCPUs (AMD EPYC), summing to 3.9 min.", "Together these used 3.7 vCPU-hours.", "These runs were for 4 cuts of its faces together."]}}